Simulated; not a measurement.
{"formula": "Ac2MgMoO6", "space_group": "P-1", "property": "refractive index and optical absorption", "method": {"name": "r²SCAN+U by independent particles, moved to HSE06's gap, without excitons, local fields, phonons or spin–orbit coupling", "program": "dft", "known_error": "We have no test on magnets, and in our tests on 54 other crystals with direct gaps over 1.2 eV, it missed the refractive index measured below the gap by 3% on average."}, "notes": ["In a magnet one shift for all transitions is crude, and those within an ion's own shell, which colour many such crystals, are missing.", "Spin–orbit coupling, which is left out, may change the gap and this spectrum.", "The onsets share the error of HSE06's gap. In our one test on a magnet of a 4d or 5d metal HSE06's gap was about 2 eV wider than the measured one, and in 44 magnetic insulators of 3d metals it missed by 0.7 eV on average.", "The remaining notes are on the crystal's structure and ground state.", "The gap in r²SCAN+U may be too narrow, but a U on Mo or W can also open a gap in a crystal that is really a metal.", "r²SCAN+U can choose the wrong magnetic order, or give one to a crystal that really has none.", "With a U, an order of the d orbitals can distort a crystal far more than it really does."], "caution": "Some of these results are doubtful; see the notes after them.", "values": {"refractive_index_at_long_wavelengths": 2.17, "electronic_permittivity": 4.7, "refractive_index_at_589_nm": 2.23, "refractive_index_at_589_nm_by_polarisation": {"at 34° from c": 2.18, "at 28° from a": 2.25, "at 31° from b": 2.26}, "birefringence_at_long_wavelengths": 0.07, "birefringence_at_589_nm": 0.082, "abbe_number": null, "onset_of_direct_absorption_at_1_per_μm_eV": 3.61, "onset_above_band_gap_eV": 1.88, "onset_of_direct_absorption_at_10_per_μm_eV": 3.75, "direct_absorption_at_589_nm_per_μm": 0.72, "efficiency_of_an_ideal_solar_cell_0.5_μm_thick_by_direct_absorption_percent": 7.3}, "structure": {"cell": {"a": 5.663, "b": 5.664, "c": 5.698, "alpha": 60.56, "beta": 60.9, "gamma": 89.82}, "sites": [["Mg", "1a", 0, 0, 0], ["Ac", "2i", 0.2436, 0.7444, 0.5043], ["Mo", "1e", 0.5, 0.5, 0], ["O", "2i", 0.2064, 0.2935, 0.0067], ["O", "2i", 0.2143, 0.2852, 0.5024], ["O", "2i", 0.3249, 0.8169, 0.9403]], "relaxed_in": "r²SCAN+U (U = 2.7 eV on Mo)", "starting_structure": "a calculated one from the Alexandria database"}, "ground_state": {"method": "r²SCAN+U", "program": "dft", "energy_above_hull_meV_per_atom": 0, "magnetic_order": "antiferromagnetic"}, "notes_on_the_results": {"notes": ["Every transition is moved up by 0.23 eV, which makes the least direct gap 1.74 eV, as in HSE06. That is also its band gap, to within 0.02 eV.", "The transition across r²SCAN+U's least direct gap is forbidden or nearly so: its Kane energy 2|p|²/m is under 0.01 eV. The first transition at that point whose mean Kane energy is 1 eV or more lies 2.95 eV higher.", "Direct absorption that is under 1 per μm, but can still matter in a thick piece, begins at the least direct gap of 1.74 eV.", "Some polarisation reaches 1 per μm at 1.91 eV, but from 2.32 to 3.59 eV none does, and only at 3.62 eV do they all. The first polarisation lies at 7° from b and the last at 24° from c, 60° apart. In between, the strongest absorption falls back to 0.00 per μm, at 2.62 eV.", "Up to 9 eV, the mean ε₂, smoothed by 0.1 eV, has peaks of 0.13 at 2.1 eV and 1.5 at 3.8 eV.", "Light of 589 nm lies above the direct gap, so the index there is the real part of a complex one, which we haven't tested and which can change fast with the wavelength. The mean index rises by 0.0212 from 656 to 486 nm, for an Abbe number of 57.9, which doesn't count, since the crystal absorbs at or near those wavelengths.", "Sunlight (AM1.5G) offers 21.7 mA/cm² above the band gap of 1.73 eV, of which a film 500 nm thick on a mirror, with no reflection at its front, absorbs 5.7. With only the radiative loss of a perfect absorber with that gap, a film's efficiency would be 7.3%.", "A weaker band lies below the main absorption, and the onset at 1 per μm may be either's.", "HSE06 can hold up moments and open a false gap in a compound of a 4d or 5d metal that is really a metal, as many ruthenates and molybdates are.", "The remaining notes are on the crystal's structure and ground state.", "The crystal's relaxation began in space group C2/m with 10 atoms in the primitive cell, and didn't keep that symmetry."]}, "run_times": {"this_property": ["HSE06 single point with band energies, 2 runs (20 atoms, 24 k-points, bands at 5 k-points, spin-polarised): 46 to 56 s each on 32 vCPUs (Intel Xeon).", "PBEsol+U single point, 2 runs (20 atoms, 12 k-points, spin-polarised): 13 to 17 s each on 4 vCPUs (Intel Xeon).", "PBEsol+U search for the lowest filling of the orbitals (20 atoms, 12 k-points, spin-polarised, light settings): 67 s on 4 vCPUs (Intel Xeon).", "r²SCAN+U single point with independent-particle optics, 2 runs (20 atoms, 192 k-points, spin-polarised): 82 s (1 k-point for the optics, 87 empty bands) and 51 min (116 empty bands, k·p interpolation between the k-points) on 16 vCPUs (Intel Xeon).", "Together these used 15 vCPU-hours."]}}